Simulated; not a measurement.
{"formula": "LiCo2O4", "space_group": "C2/c", "property": "magnetic ordering temperature, exchange couplings and magnons", "method": {"name": "r²SCAN+U (U = 2.3 eV on Co) fit to collinear orders' energies, with a classical Monte Carlo", "program": "The DFT code and UppASD 6.0.2", "known_error": "On oxides and fluorides with a U it was mostly too low, and came within a quarter of the measured ordering temperature for 7 of 9 in our first test but only 1 of 11 in a second, where it gave 0.1 to 2 times the measured one, and it was far too high for a ferromagnetic iodide."}, "notes": ["The couplings are from the energies of collinear orders, with the relaxed crystal held. 21 runs were made, in cells of up to 56 atoms. The k-meshes have 16 to 36 points.", "The magnons are from linear spin-wave theory without anisotropy.", "The Curie–Weiss temperature is much rougher than an ordering temperature, and can have the wrong sign where couplings compete.", "A coupling's neighbours are the number of such pairs that an atom of its first site has, on average.", "With the same couplings, quantum spins S would have mean-field and Curie–Weiss temperatures (S + 1)/S times as large as these classical ones.", "With a U the couplings and magnons may still be too strong. Classical spins order too low, which can hide that in the temperature.", "An element's sites are numbered as they come in the structure.", "The remaining notes are on the crystal's structure and ground state.", "In our tests on oxides, the gap in r²SCAN with a U missed measured ones by 0.5 eV on average, and was about as often too wide as too narrow.", "r²SCAN+U can choose the wrong magnetic order, or give one to a crystal that really has none.", "With a U, an order of the d orbitals can distort a crystal far more than it really does."], "structure": {"cell": {"a": 7.908, "b": 7.907, "c": 5.656, "beta": 134.32}, "sites": [["Li", "4e", 0, 0.3799, 0.25], ["Co", "4a", 0, 0, 0], ["Co", "4c", 0.25, 0.25, 0], ["O", "8f", 0.0002, 0.2408, 0.5297], ["O", "8f", 0.2238, 0.0156, 0.9671]], "relaxed_in": "r²SCAN+U (U = 2.3 eV on Co)", "starting_structure": "a calculated one from the Open Quantum Materials Database"}, "values": {"neel_temperature_K": 14, "mean_field_temperature_K": 20, "curie_weiss_temperature_K": -17, "model_keeps_the_order": true, "magnon_bandwidth_meV": 12, "fastest_magnon_speed_km_per_s": 4.5, "slowest_magnon_speed_km_per_s": 1.9, "mean_spins_with_what_they_induce_μB": {"Co2": 1.0}, "chief_couplings": [{"pair": "Co2–Co2", "distance_Å": 2.83, "neighbours": 2, "spins": "opposed", "J_meV": -1.24}, {"pair": "Co2–Co2", "distance_Å": 4.86, "neighbours": 4, "spins": "parallel", "J_meV": 0.14}, {"pair": "Co2–Co2", "distance_Å": 5.59, "neighbours": 2, "spins": "opposed", "J_meV": -1.01}, {"pair": "Co2–Co2", "distance_Å": 5.59, "neighbours": 2, "spins": "opposed", "J_meV": -0.15}, {"pair": "Co2–Co2", "distance_Å": 5.66, "neighbours": 2, "spins": "opposed", "J_meV": 0.07}, {"pair": "Co2–Co2", "distance_Å": 5.66, "neighbours": 4, "spins": "half opposed", "J_meV": -0.04}]}, "ground_state": {"method": "r²SCAN+U", "program": "dft", "energy_above_hull_meV_per_atom": 7, "magnetic_order": "antiferromagnetic"}, "notes_on_the_results": {"notes": ["They are fitted to E = −Σ J e·e over pairs of unit vectors, so a positive J favours parallel spins. There are 10 couplings, out to 7.4 Å, which take in those of longer bonds. Of the couplings, 3 are too small to tell from none, and taken as none. The fit has no separate term for one bond within that reach. The fit misses the energies by 0.04 meV per spin, where those energies span 4.7 meV per spin. With only 7 of the couplings it misses by 0.06, so the others may be standing in for something else, and the results are rough.", "All of one atom's couplings add up to: Co2 +5.16 meV. In such a sum each counts as positive where it favours this order. In the model, parallel spins lie 4.7 meV per spin above this order, with the structure held.", "In the model this order is stable against every small turn, so no spiral, canting or other order lies lower.", "The remaining notes are on the crystal's structure and ground state.", "The crystal's relaxation began in space group Fd-3m with 14 atoms in the primitive cell, and didn't keep that symmetry."]}, "run_times": {"this_property": ["r²SCAN+U single point, 3 runs (28 atoms, 36 k-points, spin-polarised): 32 to 36 s each on 4 vCPUs (AMD EPYC), summing to 1.7 min.", "r²SCAN+U single point, 18 runs (spin-polarised): from 23 s (28 atoms, 36 k-points) to 58 s (56 atoms, 3×3×3 k-mesh) on 16 vCPUs (AMD EPYC), summing to 10 min.", "UppASD, classical Heisenberg Monte Carlo temperature scan with the model's ground state and spin waves (4 spins and 32 couplings per cell, supercells of some thousands of spins): 22 s on 16 vCPUs (AMD EPYC).", "Together these used 3.0 vCPU-hours."]}}